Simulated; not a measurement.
{"formula": "BaRu(AsO4)2", "space_group": "P-3", "property": "Bader charges", "method": {"name": "r²SCAN, with Bader's analysis of the density", "program": "our DFT code", "known_error": "In our tests on over 100 crystals, our DFT code's and VASP's mean charges of an element differed by 0.01 e in the median, and by about 0.3 e at most, in perchlorates, where our DFT code's match a calculation with all the electrons."}, "notes": ["Sites are numbered by element in the order of the structure's list, and are given only where an element's atoms differ by 0.05 e or more.", "A Bader charge is not an oxidation state: in a salt it's usually smaller, and in an alloy it also counts how the atoms share the space.", "Our own script averages the atoms' charges, and gives any maximum of the density on a bond between two like atoms of a non-metal or metalloid to those atoms.", "The remaining notes are on the crystal's structure and ground state.", "r²SCAN can choose the wrong magnetic order, or give one to a crystal that really has none."], "caution": "The crystal's structure or ground state is in some doubt; see the notes after the results.", "structure": {"cell": {"a": 4.989, "c": 7.867}, "sites": [["Ba", "1a", 0, 0, 0], ["Ru", "1b", 0, 0, 0.5], ["As", "2d", "1/3", "2/3", 0.2837], ["O", "2d", "1/3", "2/3", 0.0723], ["O", "6g", 0.0235, 0.3233, 0.3455]], "relaxed_in": "r²SCAN", "starting_structure": "a calculated one from the Alexandria database"}, "values": {"mean_charges_e": {"Ba": 1.7, "Ru": 2.01, "As": 2.79, "O": -1.16}, "charges_of_unlike_sites_e": {"O1": -1.25, "O2": -1.13}, "mean_basin_volumes_Å3": {"Ba": 24.9, "Ru": 10.5, "As": 7.9, "O": 14.8}}, "ground_state": {"method": "r²SCAN", "program": "our DFT code", "energy_above_hull_meV_per_atom": 58, "magnetic_order": "ferromagnetic", "kind_of_order_is_decided_in_this_method": false}, "notes_on_the_results": {"notes": ["The remaining notes are on the crystal's structure and ground state.", "The magnetic order is undecided, since the lowest states are too close to rank with confidence.", "A distortion to a lower symmetry strains the crystal by up to 0.2% and shifts atoms by up to 0.06 Å, which is averaged out in the structure that is given.", "Without a U, the gap in r²SCAN of a compound with moments on an open d shell can be several times too narrow.", "The ground state leaves out spin–orbit coupling, which is strong on Ru, and can change or remove the moments, and with them the order and any gap."]}, "run_times": {"this_property": ["Our DFT code, r²SCAN single point with Bader charges (12 atoms, 256 k-points, spin-polarised): 40 s on 16 vCPUs (AMD EPYC)."]}}